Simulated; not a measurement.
{"formula": "MgHg2Cd2Te5", "space_group": "I-4m2", "property": "electronic permittivity and Born charges", "method": {"name": "HSE06 perturbation theory, with the ions held, on the structure from r²SCAN+rVV10", "program": "dft", "known_error": "In our tests of HSE06 on 19 crystals without moments, the electronic permittivity was typically 2% from the measured one, and at worst 35% too low."}, "notes": ["Those differ slightly, which adds to the error of any difference between the runs, and can by itself fail a check.", "The structure's stability wasn't tested in HSE06.", "The remaining notes are on the crystal's structure and ground state.", "The ground state's two gaps alone don't show whether spin–orbit coupling has inverted the bands.", "Without spin–orbit coupling, a narrow gap in r²SCAN+rVV10 of a compound of Sb, Te, Hg or Tl can be too wide as well as too narrow.", "With spin–orbit coupling a gap in r²SCAN+rVV10 is usually too narrow, unless the bands are inverted, so it needn't be nearer the real one than the gap without."], "caution": "Some of these results are doubtful; see the notes after them.", "values": {"electronic_permittivity": null, "refractive_index": null, "principal_refractive_indices": null, "birefringence": null, "reflectance_below_the_gap": null, "electronic_polarisability_Å3_per_formula_unit": null, "electronic_permittivity_tensor": null, "born_charges_e": null}, "structure": {"cell": {"a": 4.606, "c": 32.434}, "sites": [["Mg", "2a", 0, 0, 0], ["Hg", "4e", 0, 0, 0.1997], ["Cd", "4e", 0, 0, 0.401], ["Te", "2c", 0, 0.5, 0.25], ["Te", "4f", 0, 0.5, 0.0484], ["Te", "4f", 0, 0.5, 0.6491]], "relaxed_in": "r²SCAN+rVV10", "starting_structure": "a calculated one, made by putting other elements into a structure from the Materials Project or the Crystallography Open Database and relaxing it with the learned potential PET-OMat"}, "ground_state": {"method": "r²SCAN+rVV10", "program": "dft", "energy_above_hull_meV_per_atom": 4, "magnetic_order": "none"}, "notes_on_the_results": {"notes": ["The numbers that follow are only as calculated, and are too unsure to count as results. The response to a field didn't converge with the k-points of our usual mesh, and no finer one was run.", "Electronic permittivity ε∞, with the ions held: 7.67 in the plane of a and b and 7.21 along c, with a mean of 7.51. Well below the gap and above the vibrations, the mean gives a refractive index of 2.741, and the birefringence is 0.084, with the lower index for a field along c.", "Born charges in e, as means over directions: Mg +2.10 (principal values +1.87, +1.87 and +2.58), Hg +2.69 (principal values +2.23, +2.86 and +2.98), Cd +2.27, Te1 −2.52 (principal values −2.75, −2.75 and −2.07), Te2 −2.32 (principal values −2.60, −2.33 and −2.03), Te3 −2.43 (principal values −2.73, −2.33 and −2.25).", "Where the gap without exact exchange is narrow or closed, as it is here, HSE06's electronic permittivity can be far off.", "Spin–orbit coupling may invert the bands, and these values, which leave it out, could then be far off."]}, "run_times": {"this_property": ["HSE06 single point (10 atoms, 25 k-points): 19 s on 16 vCPUs (AMD EPYC).", "HSE06 DFPT permittivity and Born charges with their ground state (10 atoms, 25 k-points): 9.8 min on 32 vCPUs (AMD EPYC).", "r²SCAN DFPT permittivity and Born charges with their ground state (10 atoms, 25 k-points): 3.6 min on 4 vCPUs (AMD EPYC).", "r²SCAN DFPT permittivity and Born charges with their ground state (10 atoms, 128 k-points, further k-points of its own for the field's response): 2.3 min on 4 vCPUs (AMD EPYC 9R45).", "Together these used 5.7 vCPU-hours."]}}